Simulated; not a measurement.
{"formula": "InTaF6", "space_group": "P1", "property": "spin–orbit splittings at the band edges", "method": {"name": "r²SCAN with spin–orbit coupling", "program": "dft", "known_error": "In our tests on 11 semiconductors with no atom heavier than tellurium, r²SCAN's split-off energies were typically 5% under the measured ones (in Carrier and Wei, arXiv:cond-mat/0403409), while its gaps are usually too narrow, and its spin splittings have had only one test against measurement (Sakano et al., arXiv:1205.3005)."}, "notes": ["The bands, and so the gap, were made self-consistent with spin–orbit coupling, with no atom moved.", "Coordinates of k are in the reciprocal axes of the conventional cell.", "The remaining notes are on the crystal's structure and ground state.", "The gap of a halide in r²SCAN is typically 25 to 35% too narrow, by our tests.", "With spin–orbit coupling a gap in r²SCAN is usually too narrow, so it needn't be nearer the real one than the gap without."], "values": {"r²SCAN_gap_without_the_coupling_eV": 4.08, "r²SCAN_gap_with_the_coupling_eV": 3.96, "valence_top_at": "zone-boundary point k = (0.5, 0.5, −0.5)", "conduction_bottom_at": "zone-boundary point k = (0.5, 0.5, −0.5)", "valence_spin_splitting_meV": 0, "valence_spin_splitting_coefficient_α_eV_Å": "under 0.05", "conduction_split_off_energy_eV": 0.44, "conduction_spin_splitting_meV": 2, "conduction_spin_splitting_coefficient_α_eV_Å": "under 0.05"}, "structure": {"cell": {"a": 5.101, "b": 5.101, "c": 5.106, "alpha": 95.93, "beta": 95.88, "gamma": 95.68}, "sites": [["In", "1a", 0, 0, 0], ["Ta", "1a", 0.5097, 0.5145, 0.4759], ["F", "1a", 0.1985, 0.3135, 0.5531], ["F", "1a", 0.3128, 0.6034, 0.1644], ["F", "1a", 0.4264, 0.8262, 0.6745], ["F", "1a", 0.597, 0.2031, 0.2762], ["F", "1a", 0.7113, 0.4345, 0.787], ["F", "1a", 0.8211, 0.7119, 0.3859]], "relaxed_in": "r²SCAN", "starting_structure": "a guess, made by putting other elements into another crystal's structure, and relaxing or resizing it with learned potentials"}, "ground_state": {"method": "r²SCAN", "program": "dft", "energy_above_hull_meV_per_atom": 0, "magnetic_order": "none"}, "notes_on_the_results": {"notes": ["Without the coupling, the conduction edge at the zone-boundary point k = (0, 0.5, 0) has three levels within 217 meV. With it, the second pair of levels there lies 144 meV higher than the first, and the third 541 meV higher. That fits one threefold level which the crystal field has split, with a split-off energy of 443 meV, though the levels' orbitals weren't examined.", "Without the coupling, the valence edge isn't a threefold level that lies clear of the other bands, so it gets no split-off energy.", "Spins at the valence edge: the band's two branches lie within 1 meV of each other. Near the zone-boundary point k = (0.5, 0.5, −0.5) they have no splitting that is linear in k, or one with a coefficient under 0.05 eV Å. The fit gives about 0.009, which is too small to be resolved here.", "Spins at the conduction edge: the band's two branches lie 1.7 meV apart. The edge lies 0.026 Å⁻¹ from the zone-boundary point k = (0.5, 0.5, −0.5), where time reversal makes them meet, and under 1 meV lower than the band there. Near that point they have no splitting that is linear in k, or one with a coefficient under 0.05 eV Å. The fit gives about 0.043, which is too small to be resolved here."]}, "run_times": {"this_property": ["r²SCAN+SOC single point with band energies (8 atoms, 90 k-points, with a search for the band edges over many further k-points): 24 s on 16 vCPUs (AMD EPYC)."]}}